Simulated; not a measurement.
{"formula": "CrRh3Se4", "space_group": "P-43m", "property": "electric field gradients and quadrupole couplings", "method": {"name": "r²SCAN", "program": "dft", "known_error": "In our tests on 74 crystals, none a known magnet or with a U, 83 quadrupole couplings lay typically 10% from the measured ones, but small ones can be far off, and in four salts with nearly degenerate d orbitals Fe's Mössbauer splittings were mostly 1.6 to 3 times too large."}, "notes": ["The gradients are for atoms at rest. Vzz is the tensor's principal value of largest size. A coupling is the size of eQVzz/h, for the isotope's tabulated quadrupole moment Q (Stone, IAEA, INDC(NDS)-0833, 2021).", "The remaining notes are on the crystal's structure and ground state.", "Without a U, r²SCAN can turn an insulating sulfide or selenide with moments into a metal, as r²SCAN did GaV₄S₈ in our tests, though most such metals had no gap in HSE06 either.", "r²SCAN can give a metal moments that are too large, or that the real one lacks, and can choose the wrong order."], "caution": "Some of these results are doubtful; see the notes after them.", "values": {"sites": {"Cr": {"Vzz_1e21_V_per_m2": -0.3, "asymmetry": 0.0, "isotope": "53Cr", "quadrupole_coupling_size_MHz": 1.08, "highest_NQR_line_MHz": 0.54}, "Rh": {"Vzz_1e21_V_per_m2": -2.04, "asymmetry": 0.0, "Vzz_axis": "along ⟨100⟩"}, "Se": {"Vzz_1e21_V_per_m2": -14.6, "asymmetry": 0.01}}}, "structure": {"cell": {"a": 5.592}, "sites": [["Cr", "1a", 0, 0, 0], ["Rh", "3d", 0.5, 0, 0], ["Se", "4e", 0.2457, 0.2457, 0.2457]], "relaxed_in": "r²SCAN", "starting_structure": "a calculated one from the Alexandria database"}, "ground_state": {"method": "r²SCAN", "program": "dft", "energy_above_hull_meV_per_atom": 199, "magnetic_order": "antiferromagnetic", "kind_of_order_is_decided_in_this_method": false}, "notes_on_the_results": {"notes": ["Among the atoms of Rh, Vzz lies along 3 different directions.", "By Löwdin's projections, Rh's d orbitals hold 8.32 electrons, and dxy + dx²−y² − (dxz + dyz)/2 − dz² is +0.17, with z along the axis of Vzz. These counts move charge from anions to cations, so they compare only between sites with like neighbours, and to about 0.03 electron. A positive imbalance makes Vzz more positive, but uneven p orbitals, which aren't counted, often outweigh it.", "At Cr and Se, a coarser mesh of k-points may change the gradient by up to a quarter, or by 0.04 × 10²¹ V/m² where it is small.", "The gradients are those of the magnetic state, whose order, uneven filling of the orbitals or slight distortion can give a site a gradient or an asymmetry that the structure's symmetry forbids. Where it makes a site's atoms differ, the largest is given. Vzz runs from −2.04 to −1.50 at Rh. An NQR line leaves out the hyperfine field of that order, which would split it.", "The remaining notes are on the crystal's structure and ground state.", "The magnetic order is undecided, since the lowest states are too close to rank with confidence."]}, "run_times": {"this_property": ["r²SCAN single point with electric field gradients, 2 runs (16 atoms, spin-polarised): 86 s (294 k-points) and 89 s (512 k-points) on 16 vCPUs (AMD EPYC).", "r²SCAN single point (16 atoms, 432 k-points, spin-polarised): 1.9 min on 16 vCPUs (AMD EPYC).", "Together these used 76 vCPU-minutes."]}}